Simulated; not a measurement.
{"formula": "LiScAgIn", "space_group": "F-43m", "property": "plasma frequency and Fermi velocity", "method": {"name": "r²SCAN", "program": "The DFT code and BoltzTraP2 26.3.1", "known_error": "In our tests on 28 metals, its plasma frequencies missed the measured ones by 13% in the median and were mostly too high, most of all in the magnets Fe and FeSn, at 1.7 and 2.6 times the measured."}, "notes": ["BoltzTraP2 interpolated the bands from 624 irreducible k-points. The sums over the Fermi surface are at 300 K, without spin–orbit coupling. The plasma frequency is Drude's, unscreened. All electrons are taken to have one mean free path λ, which isn't calculated. Correlations that make electrons heavier are left out."], "caution": "Some of these results are doubtful; see the notes after them.", "values": {"plasma_frequency_eV": 1.1, "rms_fermi_velocity_1e5_m_per_s": 2.41, "resistivity_times_mean_free_path_1e-16_ohm_m2": 102}, "structure": {"cell": {"a": 6.643}, "sites": [["Li", "4a", 0, 0, 0], ["Sc", "4c", 0.25, 0.25, 0.25], ["Ag", "4b", 0.5, 0.5, 0.5], ["In", "4d", 0.75, 0.75, 0.75]], "relaxed_in": "r²SCAN", "starting_structure": "a calculated one from the Open Quantum Materials Database"}, "ground_state": {"method": "r²SCAN", "program": "dft", "energy_above_hull_meV_per_atom": 0, "magnetic_order": "none"}, "notes_on_the_results": {"notes": ["On their own k-mesh, these sums have 0.15 states per eV and atom at the Fermi level.", "In this method it has few carriers, whose number rests on a slight overlap of the bands, so these figures are only rough.", "The remaining notes are on the crystal's structure and ground state.", "The ground state's bands, in r²SCAN, touch or overlap only slightly, and that functional can close a real gap."]}, "run_times": {"this_property": ["r²SCAN single point with band energies, 7 runs (4 atoms, 9×9×9 k-mesh): from 5 s (bands at 104 k-points) to 22 s (bands at 320 k-points) on 4 vCPUs (Intel Xeon), summing to 91 s.", "BoltzTraP2, band interpolation and Boltzmann transport, 4 runs (4 atoms, 4 bands): from 4 s (45 irreducible k-points) to 7 s (624 irreducible k-points) on 4 vCPUs (Intel Xeon), summing to 19 s.", "Together these used 7.3 vCPU-minutes."]}}